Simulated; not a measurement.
{"formula": "Ce3Pd5Si", "space_group": "Imma", "property": "a calculation that gave no result", "of": {"calculation": "the analysis of the shells"}, "method": {"name": "the analysis of the shells, for the crystal as relaxed in r²SCAN", "program": "dft"}, "notes": ["The remaining notes are on the crystal's structure and ground state.", "r²SCAN leaves the 4f electron of trivalent Ce at the Fermi level, which can make an insulator a metal. A partly filled 4f shell has several states in r²SCAN, and a calculation can end in one that is up to 0.1 eV per atom above the lowest.", "r²SCAN can give a metal moments that are too large, or that the real one lacks, and can choose the wrong order."], "caution": "The crystal's structure or ground state is in some doubt; see the notes after the results.", "structure": {"cell": {"a": 7.351, "b": 13.103, "c": 7.594}, "sites": [["Ce", "4e", 0, 0.25, 0.6281], ["Ce", "8h", 0, 0.0495, 0.272], ["Pd", "4c", 0.25, 0.25, 0.25], ["Pd", "16j", 0.1993, 0.1059, 0.9379], ["Si", "4e", 0, 0.25, 0.0339]], "relaxed_in": "r²SCAN", "starting_structure": "a measured one from the Crystallography Open Database"}, "ground_state": {"method": "r²SCAN", "program": "dft", "energy_above_hull_meV_per_atom": 0, "magnetic_order": "ferromagnetic", "kind_of_order_is_decided_in_this_method": false}, "notes_on_the_results": {"notes": ["The DFT code has no result, since this run didn't finish.", "The remaining notes are on the crystal's structure and ground state.", "The magnetic order is undecided, since an order that lay near or below parallel spins in rougher runs has no final run on this structure."]}, "run_times": {"this_calculation": ["r²SCAN single point with density of states, with its SCF unconverged, 2 runs (36 atoms, 100 k-points, 448-point k-mesh for the density of states, spin-polarised): 45 to 90 min each on 16 vCPUs (AMD EPYC).", "r²SCAN single point with density of states, out of memory (36 atoms, 100 k-points, 448-point k-mesh for the density of states, spin-polarised): 3 s on 32 vCPUs (AMD EPYC).", "Together these used 36 vCPU-hours."]}}